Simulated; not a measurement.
{"formula": "Tb2CdGe2", "space_group": "P4/mbm", "property": "electric field gradients and quadrupole couplings", "method": {"name": "r²SCAN", "program": "our DFT code", "known_error": "In our tests on 74 crystals, 83 quadrupole couplings of various elements lay typically 10% from the measured ones, and within 25% four times in five, though small ones can be far off."}, "notes": ["The gradients are for atoms at rest. Vzz is the tensor's principal value of largest size. A coupling is the size of eQVzz/h, for the isotope's tabulated quadrupole moment Q (Stone, IAEA, INDC(NDS)-0833, 2021).", "In our tests on five metals of lanthanides with 4f in the core, each relaxed in both codes, our DFT code's and VASP's gradients at atoms other than the lanthanide and Pt differed by up to a quarter, and small ones and their asymmetries by more.", "Any hyperfine field from the 4f moments of Tb is left out.", "The remaining notes are on the crystal's structure and ground state.", "Tb is calculated as trivalent, with its 4f electrons held in the core, so their moment and levels are left out. Its PAW file is pslibrary's, regenerated with an added f projector that was set by agreement with VASP."], "caution": "Some of these results are doubtful; see the notes after them.", "values": {"sites": {"Tb": {"Vzz_1e21_V_per_m2": null}, "Cd": {"Vzz_1e21_V_per_m2": -3.66, "asymmetry": 0.0}, "Ge": {"Vzz_1e21_V_per_m2": -11.4, "asymmetry": 0.38, "Vzz_axis": "along c", "isotope": "73Ge", "quadrupole_coupling_size_MHz": 54.0, "highest_NQR_line_MHz": 8.9}}}, "structure": {"cell": {"a": 7.303, "c": 4.2}, "sites": [["Tb", "4g", 0.1788, 0.6788, 0], ["Cd", "2b", 0, 0, 0.5], ["Ge", "4h", 0.3791, 0.8791, 0.5]], "relaxed_in": "r²SCAN", "starting_structure": "a calculated one from the Open Quantum Materials Database"}, "ground_state": {"method": "r²SCAN", "program": "our DFT code", "energy_above_hull_meV_per_atom": 0, "magnetic_order_without_4f_moments": "none"}, "notes_on_the_results": {"notes": ["In 10²¹ V/m², Vzz comes out as +7.51 (asymmetry 0.93) at Tb. That isn't given as a value, since the 4f electrons are frozen as a round shell, which leaves out their own gradient.", "By Löwdin's projections, Ge's p orbital along the axis of Vzz holds 1.19 electrons, and the two across it 1.03 each on average. These counts move charge from anions to cations, so they compare only between sites with like neighbours, and to about 0.03 electron. In our tests an imbalance of under 0.2 electron followed the gradient poorly.", "At Cd, a coarser mesh of k-points may change the gradient by up to a quarter, or by 0.04 × 10²¹ V/m² where it is small.", "Where the asymmetry is near 1, Vzz's sign and axis say little."]}, "run_times": {"this_property": ["Our DFT code, r²SCAN single point with electric field gradients, 2 runs (10 atoms): 10 s (882 k-points) and 18 s (1,782 k-points) on 16 vCPUs (AMD EPYC).", "Our DFT code, r²SCAN single point (10 atoms, 384 k-points): 28 s on 4 vCPUs (AMD EPYC).", "Together these used 9.3 vCPU-minutes."]}}